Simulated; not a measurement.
{"formula": "AlTeBr", "space_group": "P2_1/c", "property": "refractive index and optical absorption", "method": {"name": "r²SCAN+rVV10 by independent particles, moved to HSE06's gap, without excitons, local fields, phonons or spin–orbit coupling", "program": "dft", "known_error": "In our tests on 54 crystals with direct gaps over 1.2 eV, it missed the refractive index measured below the gap by 3% on average, while Abbe numbers were about a quarter too high, and absorption near the edge was often only half the measured."}, "notes": ["Local fields would lower the index and the absorption most for light polarised perpendicular to its layers. In our tests on four layered semiconductors, that index less the one within the layers was 0.2 to 0.6 too high, so a large birefringence may be half the real one, and a small one many times too small or of the wrong sign. If p, d or f levels of Te form a band edge, spin–orbit coupling mixes them, which can brighten a weak or forbidden transition, though not one that parity forbids, and can shrink the spread between polarisations.", "The onsets share the error of HSE06's gap. In our tests on 150 semiconductors to which it gave 1 to 4 eV, HSE06 missed the measured gap by 0.3 eV on average, and was up to about 1 eV too narrow in ionic ones.", "The remaining notes are on the crystal's structure and ground state.", "The gap in r²SCAN+rVV10 is typically 20 to 30% too narrow, by our tests.", "With spin–orbit coupling a gap in r²SCAN+rVV10 is usually too narrow, so it needn't be nearer the real one than the gap without."], "caution": "Some of these results are doubtful; see the notes after them.", "values": {"refractive_index_at_long_wavelengths": 2.23, "electronic_permittivity": 4.96, "refractive_index_at_589_nm": 2.34, "refractive_index_at_589_nm_by_polarisation": {"nearly perpendicular to the bc plane": 2.23, "at 4° from c": 2.39, "along b": 2.4}, "birefringence_at_long_wavelengths": 0.136, "birefringence_at_589_nm": 0.179, "abbe_number": 15, "onset_of_direct_absorption_at_1_per_μm_eV": 3.81, "onset_above_band_gap_eV": 0.19, "onset_of_direct_absorption_at_10_per_μm_eV": 4.12, "direct_absorption_at_589_nm_per_μm": 0, "efficiency_of_an_ideal_solar_cell_0.5_μm_thick_by_direct_absorption_percent": 0.2}, "structure": {"cell": {"a": 7.62, "b": 7.205, "c": 7.91, "beta": 116.94}, "sites": [["Al", "4e", 0.0559, 0.1968, 0.4115], ["Te", "4e", 0.1741, 0.6513, 0.9192], ["Br", "4e", 0.3345, 0.1375, 0.093]], "relaxed_in": "r²SCAN+rVV10", "starting_structure": "a calculated one, made by putting other elements into a structure from the Materials Project or the Crystallography Open Database and relaxing it with the learned potential PET-OMat"}, "ground_state": {"method": "r²SCAN+rVV10", "program": "dft", "energy_above_hull_meV_per_atom": 9, "magnetic_order": "none"}, "notes_on_the_results": {"notes": ["Every transition is moved up by 0.42 eV, which makes the least direct gap 3.63 eV, as in HSE06. That is also its band gap, to within 0.02 eV.", "The transition across r²SCAN+rVV10's least direct gap, at Γ, is forbidden or nearly so: its Kane energy 2|p|²/m is under 0.01 eV. The first transition at that point whose mean Kane energy is 1 eV or more lies 0.53 eV higher.", "Some polarisation reaches 1 per μm at 3.79 eV, and at 3.98 eV all of them do, a spread of 0.18 eV. The first polarisation lies along b and the last nearly perpendicular to the bc plane, 90° apart.", "Up to 11 eV, the mean ε₂, smoothed by 0.1 eV, has a peak of 9.4 at 6.8 eV.", "Spin–orbit coupling, which is left out, narrows the least direct gap by 0.17 eV, and may move the onsets by as much.", "The remaining notes are on the crystal's structure and ground state.", "The crystal lies 9 meV per atom above another structure of this formula, one from Alexandria in space group Pnnm."]}, "run_times": {"this_property": ["HSE06 single point with band energies (12 atoms, 20 k-points, bands at 8 k-points): 12 s on 16 vCPUs (AMD EPYC).", "r²SCAN+rVV10 single point with independent-particle optics (12 atoms, 48 k-points, 12-point k-mesh for the optics, 120 bands, k·p interpolation between the k-points): 33 s on 4 vCPUs (AMD EPYC).", "r²SCAN+rVV10 single point with independent-particle optics (12 atoms, 48 k-points, 1 k-point for the optics, 28 empty bands): 24 s on 4 vCPUs (AMD EPYC).", "Together these used 7.0 vCPU-minutes."]}}